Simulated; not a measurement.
{"series": "The open step along [11-2] on Al₃Sc(111)", "what_changes": "the terraces' width", "about": "These values are gathered from the members' own records, and the series may have further members that aren't given here. A pair of members is compared in the methods that have both. The methods disagree on it if two put it in opposite orders, each by more than any stated margin, and it's otherwise too close to tell if one is within that margin. Signs are counted likewise. A percentage is null where the mean size is within the margin. Agreement between methods doesn't show that they're right.", "quantities": [{"quantity": "the step's energy, in meV/Å, with its lowest ending and the chemical potentials midway", "methods_and_checks": ["Single points in VASP on PBEsol's structures, each stretched to the method's own bulk lattice, at 0 K and with no reconstruction. The slabs are about 18 Å thick, with 0.3 eV of smearing. The method missed our check against 13 measured step energies: r²SCAN+rVV10 was within 20% on Cu, Ag, Pt and Pb, but far off on TiN(111) and Nb(110). Its dipoles were 28% and 76% under two measured ones."], "members": [{"member": "5.8 Å, on (132)", "r²SCAN+rVV10": 131.7, "PBEsol": 130.7, "RPBE": 117.3, "LDA": 134.5}, {"member": "8.6 Å, on (243)", "r²SCAN+rVV10": 125.9, "PBEsol": 125.3, "RPBE": 112.1, "LDA": 128.7}], "agreement": {"margin": 3.0, "all methods": {"on_each_member's_sign": {"agree": 2, "disagree": 0}, "on_each_pair's_order": {"agree": 1, "disagree": 0}}, "PBEsol against r²SCAN+rVV10": {"on_each_member's_sign": {"agree": 2, "disagree": 0}, "on_each_pair's_order": {"agree": 1, "disagree": 0}, "mean_difference": -0.8, "mean_absolute_difference_as_percent_of_the_mean_size": 0.6, "mean_absolute_difference_in_changes_between_members_as_percent_of_their_mean_size": 6.9}, "RPBE against r²SCAN+rVV10": {"on_each_member's_sign": {"agree": 2, "disagree": 0}, "on_each_pair's_order": {"agree": 1, "disagree": 0}, "mean_difference": -14.1, "mean_absolute_difference_as_percent_of_the_mean_size": 10.9, "mean_absolute_difference_in_changes_between_members_as_percent_of_their_mean_size": 10.3}, "LDA against r²SCAN+rVV10": {"on_each_member's_sign": {"agree": 2, "disagree": 0}, "on_each_pair's_order": {"agree": 1, "disagree": 0}, "mean_difference": 2.8, "mean_absolute_difference_as_percent_of_the_mean_size": 2.2, "mean_absolute_difference_in_changes_between_members_as_percent_of_their_mean_size": 0.0}}}, {"quantity": "the step's dipole, in debye for each period, with its lowest ending and the chemical potentials midway", "methods_and_checks": ["Single points in VASP on PBEsol's structures, each stretched to the method's own bulk lattice, at 0 K and with no reconstruction. The slabs are about 18 Å thick, with 0.3 eV of smearing. The method missed our check against 13 measured step energies: r²SCAN+rVV10 was within 20% on Cu, Ag, Pt and Pb, but far off on TiN(111) and Nb(110). Its dipoles were 28% and 76% under two measured ones."], "members": [{"member": "5.8 Å, on (132)", "r²SCAN+rVV10": 1.42, "PBEsol": 1.345, "RPBE": 1.337, "LDA": 1.308}, {"member": "8.6 Å, on (243)", "r²SCAN+rVV10": 1.48, "PBEsol": 1.394, "RPBE": 1.382, "LDA": 1.354}], "agreement": {"margin": 0.02, "all methods": {"on_each_member's_sign": {"agree": 2, "disagree": 0}, "on_each_pair's_order": {"agree": 1, "disagree": 0}}, "PBEsol against r²SCAN+rVV10": {"on_each_member's_sign": {"agree": 2, "disagree": 0}, "on_each_pair's_order": {"agree": 1, "disagree": 0}, "mean_difference": -0.0805, "mean_absolute_difference_as_percent_of_the_mean_size": 5.6, "mean_absolute_difference_in_changes_between_members_as_percent_of_their_mean_size": 18.3}, "RPBE against r²SCAN+rVV10": {"on_each_member's_sign": {"agree": 2, "disagree": 0}, "on_each_pair's_order": {"agree": 1, "disagree": 0}, "mean_difference": -0.0905, "mean_absolute_difference_as_percent_of_the_mean_size": 6.2, "mean_absolute_difference_in_changes_between_members_as_percent_of_their_mean_size": 25.0}, "LDA against r²SCAN+rVV10": {"on_each_member's_sign": {"agree": 2, "disagree": 0}, "on_each_pair's_order": {"agree": 1, "disagree": 0}, "mean_difference": -0.119, "mean_absolute_difference_as_percent_of_the_mean_size": 8.2, "mean_absolute_difference_in_changes_between_members_as_percent_of_their_mean_size": 23.3}}}]}